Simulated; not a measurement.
{"formula": "Ba2Y2O5", "space_group": "C2/m", "property": "point defect", "of": {"defect": "O vacancy", "site": ["O", "2a", 0, 0, 0]}, "method": {"name": "HSE06 supercell at one k-point, with the atoms held where r²SCAN left them after a search in PBEsol, and corrected for its size", "program": "VASP 6.6.1, with our DFT code for the band gap and the permittivities, and pydefect 0.10.1 for the correction", "known_error": "Seven anion vacancies' levels were 0.5 eV from measured ones on average."}, "notes": ["The remaining notes are on the crystal's structure and ground state.", "The gap in r²SCAN is typically 20 to 30% too narrow, by our tests."], "caution": "Some of these results are doubtful; see the notes after them.", "values": {"host_band_gap_eV": 4.35, "stable_charges": [2, 1, 0], "further_charges_may_be_stable": true, "transition_levels": [{"charges": "+2/+1", "above_valence_band_eV": 2.81, "below_conduction_band_eV": 1.54}, {"charges": "+1/0", "above_valence_band_eV": 3.77, "below_conduction_band_eV": 0.58}]}, "structure": {"cell": {"a": 12.346, "b": 4.299, "c": 7.082, "beta": 123.71}, "sites": [["Ba", "4i", 0.3702, 0, 0.0214], ["Y", "4i", 0.1125, 0, 0.4132], ["O", "2a", 0, 0, 0], ["O", "4i", 0.1133, 0, 0.7265], ["O", "4i", 0.3442, 0, 0.6188]], "relaxed_in": "r²SCAN", "starting_structure": "a calculated one from the Alexandria database"}, "ground_state": {"method": "r²SCAN", "program": "our DFT code", "energy_above_hull_meV_per_atom": 56, "magnetic_order": "none"}, "notes_on_the_results": {"notes": ["Charges from +2 to 0 were calculated, in a supercell of 72 atoms whose images lie 11.1 Å apart. There, at one mean-value k-point, away from Γ, VASP relaxed seven defect structures with PBEsol, and then, with r²SCAN, the best at each charge that the defect held. A relaxation stops, often at its first step in the second functional, once it is predicted to gain under 4 meV more in the first or 8 meV in the second, and that gain is counted. One that runs out of steps may have up to 50 meV left. The size correction (after Kumagai and Oba) uses a static permittivity of 13.9 to 19.9 by axis. Of three sites it is on the one that is lowest at a charge of +2, by 0.28 and 0.86 eV in PBEsol. Its other charges were started only there, and on another site its levels may differ.", "VASP then ran HSE06 on three of the defect's structures and on the perfect cell, with the atoms held. Those are the states that were stable in r²SCAN or might become so, and the hybrid hasn't tested any other charge. The valence-band top is the perfect cell's highest level, moved by r²SCAN's step from its k-point to the true top, and the gap of 4.3 eV is HSE06's by our DFT code.", "As the Fermi level rises through the gap, the defect's charge goes from +2 to +1, then 0. (+2/+1) lies 2.81 eV above the valence-band top and 1.54 eV below the conduction-band bottom. (+1/0) lies 3.77 eV above the valence-band top and 0.58 eV below the conduction-band bottom. No negative state was found to be stable in the gap.", "Counting from the valence-band top, the study from r²SCAN's energies, in the same gap, has (+2/+1) at 2.77 eV; (+1/0) at 3.78 eV.", "At a charge of +2, its 2 nearest Y (at first 2.45 Å away) move about 0.25 Å outwards, its 4 nearest Ba (at first 2.73 Å away) move about 0.15 Å outwards, and its 2 nearest O (at first 2.95 Å away) move about 0.2 Å inwards. At a charge of +1, with one unpaired electron and 79% of the atoms' spin on two Y and four Ba, its 2 nearest Y (at first 2.45 Å away) move about 0.15 Å outwards, its 4 nearest Ba (at first 2.73 Å away) move about 0.05 Å outwards, and its 2 nearest O (at first 2.95 Å away) move about 0.05 Å inwards. At a charge of 0, its 2 nearest Y (at first 2.45 Å away) move about 0.1 Å outwards, its 4 nearest Ba (at first 2.73 Å away) move by under 0.05 Å on average, and its 2 nearest O (at first 2.95 Å away) move by under 0.05 Å on average.", "No run was made at a negative charge, since the search stops where PBEsol shows no level of the defect's own for more electrons, so such a state isn't ruled out.", "HSE06 often makes so wide a gap too narrow, by a few tenths of an eV or, in the widest, by over 2 eV, so levels may lie further from one edge or both than is given, and one just inside the true gap may be missed.", "The remaining notes are on the crystal's structure and ground state.", "Another structure of this formula, one built by analogy in space group Pbam, lies 5 meV per atom below the crystal."]}, "run_times": {"this_property": ["Our DFT code, r²SCAN single point (9 atoms, 72 k-points): 7 s on 4 vCPUs (Intel Xeon Platinum 8488C).", "Our DFT code, HSE06 single point with band energies (9 atoms, 36 k-points, bands at 3 k-points): 29 s on 16 vCPUs (AMD EPYC).", "Our DFT code, r²SCAN single point with band energies (9 atoms, 135 k-points, bands at 4 k-points): 6 s on 4 vCPUs (AMD EPYC 9R45).", "Our DFT code, r²SCAN DFPT Γ-point phonons, permittivity and Born charges with their ground state (9 atoms, 72 k-points, further k-points of its own for the field's response): 19 s on 16 vCPUs (AMD EPYC).", "pydefect, finite-size charge corrections, 9 runs: 2 to 3 s each on 4 vCPUs, summing to 20 s.", "Its runs, timed or not, include those on the perfect crystal, and the semilocal search for the defect's structures."]}}